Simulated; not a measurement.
{"reaction": "Mg(hmds)2 → Mg(hmds) + hmds", "what": "Loss of hmds from bis(bis(trimethylsilyl)amido)magnesium as a radical, in the gas", "ligands": {"hmds": "bis(trimethylsilyl)amido"}, "about": "Each species is calculated as one uncharged molecule in vacuum, in its lowest form found, whatever its form in a real solid, liquid or vapour. Molecules are chosen to fill series, and some have never been made.", "series": ["Loss of hmds from M(hmds)2 as a radical, in the gas", "Loss of X from MgX2 as a radical, in the gas", "Loss of hmds from Mg(hmds)Z as a radical, in the gas"], "method": {"program": "The DFT code, in Gaussian basis sets, with all electrons and scalar relativity (X2C).", "structures": "Shapes, conformers and spins were searched with the learned potential OrbMol-v2. The lowest few of each spin were then relaxed in PBE0-D3(BJ), which also gave the harmonic vibrations. That used x2c-TZVPPall on C and H, and the energies' basis on other atoms.", "energies": "Single points on those structures, each with a search for lower electronic states, in x2c-TZVPPall (quadruple zeta from K on) with added diffuse functions, and with no counterpoise correction. Open shells are unrestricted, and so is a singlet where that lowers it. Each species has the spin that is lowest in ωB97M-V, which is the main method. ωB97M(2) is a double hybrid.", "thermal_terms": "An ideal gas at 1 bar, of rigid rotors with PBE0-D3(BJ)'s unscaled harmonic vibrations. The entropy of modes under about 100 cm⁻¹ is damped by Grimme's formula. Only one conformer counts, so entropies and free energies of floppy molecules are rough. All the methods share these terms, and the spin–orbit shift.", "charges_and_bond_orders": "Intrinsic charges and spin populations come from the DFT code's own form of intrinsic atomic orbitals, and bond orders are Wiberg–Mayer indices in similar orbitals.", "spin_orbit_coupling": "Only degenerate radicals' first-order lowering is counted, from their PBE0 orbitals, or for a free atom from the DFT code's built-in PBE atom."}, "check_against_measurements": "This reaction counts as unchecked, as the check had too few cases like it. On 36 measured main-group bond enthalpies (nearly all to H, halogens or alkyls, and none of them to Ga or In), ωB97M-V is off by a mean of 10 kJ/mol (3.1%), and passes the marks that were set beforehand.", "check_of_the_search": "Of 139 random reactions that were searched again, with 2.5 times the effort and other random starts, 0 of 263 species and 2 of 32 saddles came out over 4 kJ/mol lower. The largest fall in a barrier was 41 kJ/mol (13%). The reaction enthalpies moved by a mean of 0.1 kJ/mol (0.04%). That leaves out 1 whose repeat hadn't ended.", "products_less_reactants": {"enthalpy_at_298_K_kJ_per_mol": {"ωB97M-V": 420.1, "PBE0-D3(BJ)": 399.3, "r²SCAN-D4": 387.7, "ωB97M(2)": 405.0}, "agreement": "The 4 values agree on its sign. They span 32 kJ/mol, or 8% of ωB97M-V's.", "its_parts_kJ_per_mol": {"ωB97M-V electronic energy": 426.3, "spin–orbit shift": 0.0, "PBE0-D3(BJ) zero-point energy": -4.2, "heating to 298 K": -2.0}, "PBE0-D3(BJ)_entropy_at_298_K_J_per_mol_K": 191, "ωB97M-V_Gibbs_energy_at_1_bar_kJ_per_mol": {"298 K": 363, "500 K": 320, "700 K": 277}, "D3(BJ)_dispersion's_part_of_PBE0's_value_kJ_per_mol": 32.4}, "the_broken_bond_in_PBE0-D3(BJ)": {"ligand": "hmds", "distances_Å": {"Mg–N": 1.919}, "bond_order": 0.31, "relaxed_force_constant_N_per_m": 229, "ligand's_intrinsic_charge_e": -0.82, "ligand's_Bader_charge_e": -0.85, "electronic_energy_to_part_the_unrelaxed_fragments_kJ_per_mol": 425, "their_relaxation_afterwards_kJ_per_mol": {"the rest": -3, "the ligand": -17}}, "ceilings_on_the_rate": {"method": "A rough ceiling, as no path was searched: the equilibrium constant, times the rate at which the two products would rejoin if every collision of hard spheres 5 Å across did so, and at most kT/h. A barrier to rejoining, a change of spin or the need to line up makes the real rate lower, perhaps by powers of ten. It's the forward rate alone, in the high-pressure limit, so a small molecule at a reactor's pressure can be far slower, and a surface far faster. The rates aren't checked against measurements, and an error of 10 kJ/mol changes one 8-fold at 300 °C. The methods share their entropies, whose error can be tenfold too, and isn't in the spread.", "200 °C": {"log10_of_the_rate_per_s": {"ωB97M-V": -26.4, "PBE0-D3(BJ)": -24.1, "r²SCAN-D4": -22.8, "ωB97M(2)": -24.7}, "spread_across_methods_in_powers_of_ten": 3.6, "in_ωB97M-V": {"set_by": "the products' parting", "ΔH_kJ_per_mol": 418, "log10_of_the_prefactor_of_exp(−ΔH/RT)_per_s": 19.8}}, "300 °C": {"log10_of_the_rate_per_s": {"ωB97M-V": -18.2, "PBE0-D3(BJ)": -16.3, "r²SCAN-D4": -15.2, "ωB97M(2)": -16.8}, "spread_across_methods_in_powers_of_ten": 3.0, "in_ωB97M-V": {"set_by": "the products' parting", "ΔH_kJ_per_mol": 417, "log10_of_the_prefactor_of_exp(−ΔH/RT)_per_s": 19.8}}, "400 °C": {"log10_of_the_rate_per_s": {"ωB97M-V": -12.4, "PBE0-D3(BJ)": -10.8, "r²SCAN-D4": -9.9, "ωB97M(2)": -11.2}, "spread_across_methods_in_powers_of_ten": 2.5, "in_ωB97M-V": {"set_by": "the products' parting", "ΔH_kJ_per_mol": 415, "log10_of_the_prefactor_of_exp(−ΔH/RT)_per_s": 19.8}}}, "species": [{"species": "Mg(hmds)2", "name": "bis(bis(trimethylsilyl)amido)magnesium", "formula": "C12H36MgN2Si4", "spin": "singlet", "starts_relaxed": {"by the learned potential": 48, "by DFT, until clearly higher": 2}, "in_PBE0-D3(BJ)": {"bonds_to_the_centre": [{"ligand": "hmds", "count": 2, "distances_Å": {"Mg–N": 1.919}, "bond_order": 0.31, "relaxed_force_constant_N_per_m": 229, "ligand's_intrinsic_charge_e": -0.82}], "angles_degrees": {"N–Mg–N": [175]}, "centre's_charge_e": {"intrinsic": 1.64, "Bader": 1.71}, "dipole_moment_D": 0.43, "highest_filled_level_eV": -6.63, "orbital_gap_eV": 6.06, "zero_point_energy_kJ_per_mol": 1194.1, "entropy_at_298_K_J_per_mol_K": 890, "strongest_harmonic_infrared_bands_[cm⁻¹,km/mol]": [[844, 456], [869, 368], [889, 559], [1083, 1134], [1269, 356]], "atoms_Å": "Mg 0.000 0.000 0.000; C 3.553 -0.596 2.380; Si 1.950 -1.415 1.853; C 0.548 -0.671 2.883; C 2.061 -3.245 2.245; N 1.554 -1.102 0.226; Si 2.206 -1.572 -1.274; C 4.012 -1.112 -1.478; C 2.011 -3.404 -1.622; C 1.203 -0.626 -2.576; H 4.395 -0.987 1.804; H 3.512 0.483 2.210; H 3.765 -0.766 3.439; H 0.436 0.409 2.726; H 0.730 -0.801 3.953; H -0.416 -1.146 2.671; H 2.233 -3.418 3.310; H 2.887 -3.708 1.698; H 1.144 -3.764 1.958; H 4.168 -0.046 -1.298; H 4.377 -1.347 -2.481; H 4.631 -1.662 -0.764; H 2.381 -3.668 -2.616; H 2.564 -3.998 -0.891; H 0.961 -3.701 -1.559; H 1.330 0.459 -2.492; H 0.129 -0.849 -2.534; H 1.519 -0.893 -3.587; C 0.559 2.811 0.089; Si -1.313 2.660 -0.187; C -2.182 3.621 1.168; C -1.713 3.455 -1.836; N -1.636 0.991 -0.150; Si -3.056 0.049 -0.176; C -2.492 -1.750 -0.316; C -4.166 0.438 -1.636; C -4.062 0.218 1.398; H 0.871 2.428 1.068; H 1.149 2.301 -0.683; H 0.878 3.856 0.057; H -3.265 3.588 1.028; H -1.882 4.672 1.173; H -1.963 3.198 2.151; H -2.781 3.382 -2.051; H -1.441 4.514 -1.853; H -1.180 2.955 -2.648; H -3.342 -2.436 -0.292; H -1.836 -2.052 0.511; H -1.961 -1.940 -1.254; H -3.621 0.347 -2.578; H -5.029 -0.232 -1.674; H -4.546 1.461 -1.571; H -3.461 -0.042 2.273; H -4.943 -0.429 1.387; H -4.406 1.247 1.531"}}, {"species": "Mg(hmds)", "name": "(bis(trimethylsilyl)amido)magnesium", "formula": "C6H18MgNSi2", "spin": "doublet", "⟨S²⟩_in_ωB97M-V": 0.751, "starts_relaxed": {"by the learned potential": 32, "by DFT, until clearly higher": 1}, "in_PBE0-D3(BJ)": {"bonds_to_the_centre": [{"ligand": "hmds", "count": 1, "distances_Å": {"Mg–N": 1.941}, "bond_order": 0.29, "relaxed_force_constant_N_per_m": 203, "ligand's_intrinsic_charge_e": -0.88}], "centre's_charge_e": {"intrinsic": 0.88, "Bader": 0.89}, "centre's_intrinsic_spin_population": 0.86, "dipole_moment_D": 1.31, "highest_filled_level_eV": -5.14, "orbital_gap_eV": 2.84, "zero_point_energy_kJ_per_mol": 597.5, "entropy_at_298_K_J_per_mol_K": 552, "strongest_harmonic_infrared_bands_[cm⁻¹,km/mol]": [[831, 150], [845, 148], [896, 284], [1032, 482], [1268, 240]], "atoms_Å": "Mg 0.000 0.000 0.000; C 3.077 1.861 2.344; Si 2.888 0.602 0.964; C 4.561 0.390 0.141; C 2.415 -1.041 1.766; N 1.648 1.017 -0.141; Si 1.689 2.224 -1.355; C -0.077 2.482 -1.968; C 2.726 1.723 -2.837; C 2.336 3.871 -0.727; H 3.360 2.839 1.949; H 3.844 1.554 3.060; H 2.138 1.986 2.888; H 5.313 0.057 0.861; H 4.514 -0.343 -0.667; H 4.910 1.334 -0.286; H 1.462 -0.981 2.306; H 3.165 -1.345 2.501; H 2.339 -1.846 1.030; H -0.108 3.230 -2.764; H -0.739 2.832 -1.170; H -0.509 1.566 -2.391; H 2.703 2.490 -3.616; H 2.358 0.790 -3.272; H 3.769 1.565 -2.554; H 1.760 4.220 0.133; H 2.282 4.636 -1.506; H 3.381 3.790 -0.417"}}, {"species": "hmds", "name": "bis(trimethylsilyl)aminyl radical", "formula": "C6H18NSi2", "smiles": "C[Si](C)(C)[N][Si](C)(C)C", "spin": "doublet", "⟨S²⟩_in_ωB97M-V": 0.754}], "run_times": ["search over shapes, conformers and spins, with the learned potential OrbMol-v2, 3 runs (27 to 55 atoms): 36 to 367 s each on 4 vCPUs (AMD EPYC, Intel Xeon).", "PBE0-D3(BJ) relaxations and vibrations, in the DFT code (55 atoms): 1,158 s on 32 vCPUs (Intel Xeon).", "single points in four functionals, with PBE0's charges and bond orders, in the DFT code (55 atoms): 355 s on 32 vCPUs (AMD EPYC).", "PBE0-D3(BJ) relaxations and vibrations, in the DFT code (28 atoms): 262 s on 16 vCPUs (AMD EPYC).", "single points in four functionals, with PBE0's charges and bond orders, in the DFT code (28 atoms): 103 s on 16 vCPUs (AMD EPYC).", "PBE0-D3(BJ) relaxations and vibrations, in the DFT code (27 atoms): 251 s on 8 vCPUs (AMD EPYC).", "single points in four functionals, with PBE0's charges and bond orders, in the DFT code (27 atoms): 218 s on 8 vCPUs (AMD EPYC).", "PBE0-D3(BJ) single points of the two unrelaxed fragments, in the DFT code (27 atoms): 23 s on 16 vCPUs (AMD EPYC)."]}